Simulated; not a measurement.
{"fragment": "cyclo[C(CHCH2)CHCHCHCH]", "formula": "C7H7", "covered_by": "Si*, 14 in the cell, or 14.4 a nm²", "face": "CsCl-type RuSi(110)", "about": "Part of a network of reactions for the thermal atomic layer deposition of RuSi on itself. The slab was cut from the crystal at rev-vdW-DF2's lattice (a = 2.931 Å), and is 6.3 Å thick, with its lowest 50% of atoms held and Ru and Si outermost. In rev-vdW-DF2 it had the lowest surface energy of 8 endings of 5 low-index faces that aren't polar, each in its smallest cell, at chemical potentials midway between those of the film's equilibria with its two neighbouring solids. In rev-vdW-DF2's tests of this slab with Cl, CO and an adatom, a finer k-mesh than the energies' moved an energy of adsorption by up to 0.03 eV (1.5%), a wider cell (where the site was the same) by 0.02 eV (1.1%), and more held layers by 0.04 eV (2.2%), where the percentages are of those energies' mean size. The film is taken to be this form of the crystal, though it may grow in another, or be amorphous.", "method": "Plane-wave PAW DFT in our DFT code. rev-vdW-DF2 made the structures and vibrations, from starts that learned potentials proposed, and r²SCAN+rVV10, optB88-vdW and RPBE are single points on those structures. optB88-vdW is close kin to rev-vdW-DF2, so their agreement shows little. RPBE has no dispersion, so it binds large fragments too weakly, to the slab and to each other. A star marks what is adsorbed. Energies are electronic, with no zero-point energy unless they say so. PET-MAD ran with D3 dispersion. The slab is Ru32Si32, with its lowest 32 atoms held, in a cell of 0.97 nm² by 25 Å, with a dipole correction. Its k-mesh is 2×2 shifted for structures and 3×3 for energies, which are extrapolated from a Gaussian smearing of 0.2 eV. Each energy had a search for lower electronic states. rev-vdW-DF2's also tested for a magnet, and the other methods have spin only where it found one. In a bond or a structure the slab's atoms are marked (s) and the layer's (l), and z is from the slab's highest atom under the layer alone. Atoms count as bonded within 1.22 times the sum of their covalent radii plus 0.1 Å, and hollows of different stacking aren't told apart. Wavenumbers are with the slab held still, so by the reduced mass the stretch of a bond to one of its atoms is too low, by up to about half where that atom is much the lighter. The layer is held still too, so the stretch of a heavy atom's bond to one of its light atoms can be several times too low. The layer serves as the surface. Its atoms stay near their places in the lowest arrangement found in which all touch the slab, and none of the slab's moves by over about 1.8 Å. Each energy is taken against that layer alone. Whatever the equation names is added to the whole layer. Whether such a layer would form, or last at a process's temperature, isn't tested here.", "the_layer_alone_in_rev-vdW-DF2": {"copies_by_their_bonds": {"Si to 1 Ru and 1 Si": 10, "Si to 2 Ru and 1 Si": 4}, "contacts_of_bonding_length_between_copies": {"Si–Si": 22}}, "known_errors": ["Against 9 binding energies of H, O and small molecules on Ru, Rh and Ir, derived from measurements, the mean absolute error was 0.33 eV (29% of the mean size) in rev-vdW-DF2, 0.49 (43%) in r²SCAN+rVV10, 0.33 (29%) in optB88-vdW and 0.29 (25%) in RPBE. In rev-vdW-DF2, all of them were too strong. RPBE's error is mostly that of NH₃ and two alkanes, which it binds too weakly or not at all. In rev-vdW-DF2, 7 differences between them of over 0.2 eV (0.61 on average) were 25% off, and 100% had the right sign. So rev-vdW-DF2 missed our pass mark (0.2 eV and 25%, with differences under 50% off and 85% right in sign). Trends between faces are barely tested. No measured case had a halogen, a precursor or a large ligand, or was on Mo or a compound.", "That check is of clean faces. Among spectators only two values were checked, water's binding among O on Ru and CO's barrier to burning among O on Rh (with 0.44 of a layer, against the measured 0.5), and the mean absolute error was 0.18 eV (20% of the mean size) in rev-vdW-DF2, 0.33 (37%) in r²SCAN+rVV10, 0.18 (21%) in optB88-vdW and 0.27 (30%) in RPBE. These are too few for a pass.", "A lower arrangement may exist. A fragment that is no step's reactant has seldom had such a start.", "Of 161 random states and tops on covered faces, a search twice as long from another seed found one lower by over 0.1 eV for 29 (18%), by 1.12 eV at most, and only a higher one for 25. It found one for 1 of the 2 that had none.", "In 14 random cases with no spin in the narrower cells, VASP's r²SCAN+rVV10 gave the saddles' heights over their two ends within 0.008 eV of this program's on average (1.0% of their mean size), and 0.04 eV at worst."], "search": "The learned potential PET-MAD relaxed 112 starts, and then 96 changes to the lowest. Another learned potential relaxed the lowest again, with more starts. DFT relaxed 5 of the proposed structures.", "reaction": "7 CH4(g) → cyclo[C(CHCH2)CHCHCHCH]* + 10.5 H2(g)", "its_energy_eV": {"covered": {"rev-vdW-DF2": 7.17, "r²SCAN+rVV10": 8.27, "optB88-vdW": 7.04, "RPBE": 9.37, "range": "2.33 eV, 29% of their mean size (1.23 eV without RPBE)", "signs": "agree"}, "clean": {"rev-vdW-DF2": 6.94, "r²SCAN+rVV10": 7.93, "optB88-vdW": 6.99, "RPBE": 9.43}}, "rise_from_the_clean_face_eV": {"rev-vdW-DF2": 0.23, "r²SCAN+rVV10": 0.33, "optB88-vdW": 0.05, "RPBE": -0.06, "range": "0.39 eV, 233% of their mean size (0.28 eV without RPBE)", "signs": "differ, but only by RPBE's"}, "in_rev-vdW-DF2": {"bonded": "C to 1 Si (×5)", "bonded_on_the_clean_face": "C to 1 Ru (×4)", "bonds_to_the_slab_Å": {"C1–Si(l)": [1.94], "C4–Si(l)": [2.01], "C7–Si(l)": [1.99], "C9–Si(l)": [1.92], "C11–Si(l)": [2.04]}, "own_bonds_Å": {"C1–C4": 1.55, "C4–C6": 1.48, "C6–C7": 1.5, "C7–C9": 1.53, "C9–C11": 1.53, "C6–C13": 1.37, "C11–C13": 1.48}, "bader_charge_e": -2.7, "bader_charges_e": {"C1": -0.62, "C4": -0.48, "C6": -0.05, "C7": -0.54, "C9": -0.6, "C11": -0.47, "C13": -0.06}, "work_function_eV": {"the_layer_alone": 4.31, "with_it": 3.92}, "structure_Å": "C1 0.00 0.00 4.80; H2 0.84 -0.16 5.49; H3 -0.64 0.78 5.24; C4 -0.77 -1.34 4.61; H5 -0.35 -2.14 5.23; C6 -2.25 -1.35 4.62; C7 -3.04 -0.34 3.84; H8 -2.87 0.72 4.10; C9 -4.50 -0.80 3.94; H10 -5.01 -0.31 4.79; C11 -4.36 -2.30 4.17; H12 -5.23 -2.79 4.63; C13 -3.05 -2.44 4.85; H14 -2.70 -3.38 5.30; Si(l) 0.71 0.61 3.10; Si(l) -0.59 -1.99 2.71; Si(l) -2.41 -0.56 1.98; Si(l) -5.40 -0.38 2.30; Si(l) -4.16 -3.20 2.34"}, "doubts": ["Some of these results are doubtful; see the notes after them."], "notes_on_the_results": {"doubts": ["cyclo[C(CHCH2)CHCHCHCH]* moves an atom of the slab or the layer by 1.14 Å, so it doesn't simply lie on the face as that was cut."]}, "run_times": ["a search for a fragment's layers with the learned potential PET-MAD (84 atoms): 1,604 s on 16 vCPUs (AMD EPYC).", "anneals by molecular dynamics, and relaxations with a learned potential, and not DFT (78 atoms): 102 s on one shared H100.", "relaxations with a learned potential, and not DFT, 2 runs (78 to 92 atoms): 2 to 30 s each on one shared H100.", "rev-vdW-DF2 relaxation of a slab in our DFT code, 10 runs (78 to 92 atoms): 53 to 220 s each on 16 vCPUs (AMD EPYC, Intel Xeon).", "rev-vdW-DF2 single point on a slab in our DFT code, with a search for lower electronic states, 5 runs (78 to 92 atoms): 32 to 504 s each on 16 vCPUs (AMD EPYC, Intel Xeon).", "a search for a fragment's poses with the learned potential PET-MAD (92 atoms): 836 s on 16 vCPUs (AMD EPYC).", "r²SCAN+rVV10 single point on a slab in our DFT code, with a search for lower electronic states, 2 runs (78 to 92 atoms): 95 to 114 s each on 16 vCPUs (AMD EPYC).", "optB88-vdW single point on a slab in our DFT code, with a search for lower electronic states, 2 runs (78 to 92 atoms): 37 to 108 s each on 16 vCPUs (AMD EPYC, Intel Xeon).", "RPBE single point on a slab in our DFT code, with a search for lower electronic states, 2 runs (78 to 92 atoms): 26 to 53 s each on 16 vCPUs (AMD EPYC, Intel Xeon).", "rev-vdW-DF2 force constants of an adsorbate by finite differences in our DFT code, 3 runs (92 atoms): 361 to 728 s each on 16 vCPUs (AMD EPYC, Intel Xeon)."]}